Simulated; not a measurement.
{"formula": "C30H28N2NiS4", "space_group": "P-1", "property": "band gap", "method": {"name": "HSE06, without phonons or spin–orbit coupling, but for the values that name the coupling", "program": "dft", "known_error": ""}, "notes": ["HSE06's band edges were sought on its k-mesh, at points where the ground state's bands lie at or near their edges, and where its own levels pointed to a narrower gap. So a place that symmetry doesn't fix is usually taken from those bands, and is only rough.", "Coordinates of k are in the reciprocal axes of the conventional cell."], "structure": {"cell": {"a": 6.312, "b": 10.319, "c": 10.895, "alpha": 75.21, "beta": 83.5, "gamma": 72.55}, "sites": [["N", "2i", 0.4144, 0.125, 0.1665], ["H", "2i", 0.0519, 0.0917, 0.398], ["H", "2i", 0.0388, 0.3901, 0.6123], ["H", "2i", 0.1471, 0.7569, 0.4568], ["H", "2i", 0.1368, 0.6423, 0.1824], ["H", "2i", 0.1682, 0.4282, 0.1101], ["H", "2i", 0.1332, 0.7089, 0.8287], ["H", "2i", 0.1644, 0.4962, 0.7535], ["H", "2i", 0.2841, 0.8439, 0.9125], ["H", "2i", 0.3438, 0.9578, 0.699], ["H", "2i", 0.3669, 0.779, 0.5948], ["H", "2i", 0.4322, 0.3777, 0.5441], ["H", "2i", 0.4684, 0.6806, 0.2507], ["H", "2i", 0.4444, 0.9579, 0.3241], ["H", "2i", 0.4842, 0.2476, -0.0067], ["Ni", "1a", 0, 0, 0], ["C", "2i", 0.0232, 0.2397, 0.5114], ["C", "2i", 0.1353, 0.1539, 0.4307], ["C", "2i", 0.1289, 0.3208, 0.5521], ["C", "2i", 0.2746, 0.0853, 0.1124], ["C", "2i", 0.2957, 0.5637, 0.1832], ["C", "2i", 0.3136, 0.4443, 0.1416], ["C", "2i", 0.2934, 0.6319, 0.825], ["C", "2i", 0.3112, 0.5127, 0.7827], ["C", "2i", 0.3556, 0.1475, 0.391], ["C", "2i", 0.3491, 0.3138, 0.5139], ["C", "2i", 0.4831, 0.5852, 0.2215], ["C", "2i", 0.4619, 0.226, 0.4354], ["C", "2i", 0.4768, 0.0598, 0.2992], ["C", "2i", 0.4593, 0.7822, 0.9099], ["C", "2i", 0.5192, 0.3455, 0.1378], ["S", "2i", 0.137, 0.9636, 0.1862], ["S", "2i", 0.2018, 0.1465, 0.9563]], "relaxed_in": "r²SCAN+rVV10", "starting_structure": "a measured one from the Crystallography Open Database"}, "values": {"band_gap_eV": 3.61, "gap_type": "indirect, but nearly direct", "valence_top_at": "zone-boundary point k = (0, 0.5, 0.5)", "conduction_bottom_at": "zone-boundary point k = (0, 0, 0.5)", "least_direct_gap_eV": 3.62, "least_direct_gap_at": "near k = (0, 0.25, 0.5)", "band_gap_with_spin_orbit_eV": 3.58}, "ground_state": {"method": "r²SCAN+rVV10", "program": "dft", "energy_above_hull_meV_per_atom": 166, "band_gap_eV": 1.92, "magnetic_order": "none"}, "notes_on_the_results": {"notes": ["The gap with spin–orbit coupling is HSE06's, less the 0.03 eV that the coupling takes from the gap in r²SCAN on this structure.", "The remaining notes are on the crystal's structure and ground state.", "Its volume ends 8% smaller than in the measured structure from which it began. The calculation leaves out thermal and zero-point expansion."]}, "run_times": {"this_property": ["HSE06 single point with band energies (65 atoms, 16 k-points, bands at 5 k-points): 39 s on 32 vCPUs (Intel Xeon).", "r²SCAN single point, 2 runs (65 atoms): 12 s (16 k-points) and 38 s (72 k-points) on 16 vCPUs (Intel Xeon).", "r²SCAN single point with band energies, 2 runs (65 atoms, 16 k-points): 12 s (bands at 46 k-points) and 45 s (bands at 86 k-points) on 16 vCPUs.", "r²SCAN+SOC single point with band energies (65 atoms, 16 k-points, with a search for the band edges over many further k-points): 33 s on 16 vCPUs (Intel Xeon).", "Together these used 58 vCPU-minutes.", "Of these, the runs added for a study of the band edges with spin–orbit coupling (methods run: r²SCAN, r²SCAN+SOC) used 37 vCPU-minutes.", "A calculation may also rest on runs that weren't added for it."]}}